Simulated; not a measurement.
{"formula": "Zn2Te3O7(TeO3)", "space_group": "Pnma", "property": "band gap", "method": {"name": "HSE06, without phonons or spin–orbit coupling, but for the values that name the coupling", "program": "dft", "known_error": "In our tests on 150 semiconductors to which it gave 1 to 4 eV, HSE06 missed the measured gap by 0.3 eV on average, and was up to about 1 eV too narrow in ionic ones."}, "notes": ["HSE06's band edges were sought on its k-mesh, at points where the ground state's bands lie at or near their edges, and where its own levels pointed to a narrower gap. So a place that symmetry doesn't fix is usually taken from those bands, and is only rough.", "The change that spin–orbit coupling makes to the gap is from HSE06 made self-consistent with it.", "In our tests on 16 gaps under 4 eV, HSE06 with the coupling was 0.2 eV narrower than measured on average, and it can be 1 eV narrower in an ionic crystal.", "Coordinates of k are in the reciprocal axes of the conventional cell."], "structure": {"cell": {"a": 9.077, "b": 12.122, "c": 8.551}, "sites": [["Zn", "8d", 0.0128, 0.1229, 0.0221], ["Te", "4c", 0.1083, 0.25, 0.703], ["Te", "4c", 0.3299, 0.25, 0.1773], ["Te", "8d", 0.1477, 0.5143, 0.3372], ["O", "4c", 0.1217, 0.25, 0.1633], ["O", "4c", 0.4742, 0.25, 0.6281], ["O", "8d", 0.0074, 0.628, 0.3979], ["O", "8d", 0.1173, 0.5127, 0.1194], ["O", "8d", 0.1533, 0.63, 0.8166], ["O", "8d", 0.1944, 0.1141, 0.8536]], "relaxed_in": "r²SCAN", "starting_structure": "a calculated one from the Materials Project"}, "values": {"band_gap_eV": 3.96, "gap_type": "direct", "valence_top_at": "near k = (0, 0, 0.19)", "conduction_bottom_at": "near k = (0, 0, 0.19)", "least_direct_gap_eV": 3.96, "band_gap_with_spin_orbit_eV": 3.9, "least_direct_gap_with_spin_orbit_eV": 3.9}, "ground_state": {"method": "r²SCAN", "program": "dft", "energy_above_hull_meV_per_atom": 17, "band_gap_eV": 3.2, "band_gap_with_spin_orbit_eV": 3.15, "magnetic_order": "none"}, "run_times": {"this_property": ["HSE06 single point with band energies, 2 runs (64 atoms): 36 s (4 k-points, bands at 1 k-point) and 90 s (8 k-points, bands at 6 k-points) on 32 vCPUs (Intel Xeon).", "HSE06+SOC single point with band energies (64 atoms, 4 k-points, bands at 1 k-point): 6.0 min on 32 vCPUs (Intel Xeon).", "Together these used 4.3 vCPU-hours."]}}